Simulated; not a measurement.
{"formula": "Ag3Mn(PO4)2", "space_group": "P-1", "property": "refractive index and optical absorption", "method": {"name": "r²SCAN+U by independent particles, moved to HSE06's gap, without excitons, local fields, phonons or spin–orbit coupling", "program": "dft", "known_error": "We have no test on magnets, and in our tests on 54 other crystals with direct gaps over 1.2 eV, it missed the refractive index measured below the gap by 3% on average."}, "notes": ["The onsets share the error of HSE06's gap. In our tests on 44 magnetic insulators of 3d metals, HSE06 missed the measured gap, mostly an edge of absorption, by 0.7 eV on average, and was usually too wide.", "The remaining notes are on the crystal's structure and ground state.", "In our tests on oxides, the gap in r²SCAN with a U missed measured ones by 0.5 eV on average, and was about as often too wide as too narrow.", "r²SCAN+U can choose the wrong magnetic order, or give one to a crystal that really has none."], "caution": "Some of these results are doubtful; see the notes after them.", "structure": {"cell": {"a": 4.773, "b": 5.228, "c": 7.63, "alpha": 83.41, "beta": 85.23, "gamma": 64.31}, "sites": [["Ag", "1a", 0, 0, 0], ["Ag", "2i", 0.3697, 0.3561, 0.1433], ["Mn", "1b", 0, 0, 0.5], ["P", "2i", 0.3537, 0.3035, 0.7011], ["O", "2i", 0.1884, 0.2274, 0.5684], ["O", "2i", 0.2189, 0.2726, 0.8909], ["O", "2i", 0.2935, 0.9079, 0.2976], ["O", "2i", 0.3183, 0.6111, 0.6642]], "relaxed_in": "r²SCAN+U (U = 1.7 eV on Mn)", "starting_structure": "a guess, made by putting other elements into another crystal's structure, and relaxing or resizing it with learned potentials"}, "values": {"refractive_index_at_long_wavelengths": 1.98, "electronic_permittivity": 3.92, "refractive_index_at_589_nm": 2.06, "refractive_index_at_589_nm_by_polarisation": {"at 55° from c": 1.94, "at 21° from a": 2.11, "at 36° from c": 2.13}, "birefringence_at_long_wavelengths": 0.131, "birefringence_at_589_nm": 0.188, "abbe_number": null, "onset_of_direct_absorption_at_1_per_μm_eV": 2.74, "onset_above_band_gap_eV": 0.05, "onset_of_direct_absorption_at_10_per_μm_eV": 2.91, "direct_absorption_at_589_nm_per_μm": 0, "efficiency_of_an_ideal_solar_cell_0.5_μm_thick_by_direct_absorption_percent": 8.0}, "ground_state": {"method": "r²SCAN+U", "program": "dft", "energy_above_hull_meV_per_atom": 0, "magnetic_order": "antiferromagnetic"}, "notes_on_the_results": {"notes": ["Every transition is moved up by 1.44 eV, which makes the least direct gap 2.70 eV, as in HSE06. That is also its band gap.", "The transition across r²SCAN+U's least direct gap is forbidden or nearly so: its Kane energy 2|p|²/m is under 0.01 eV. No transition at that point up to 3.0 eV higher has a mean Kane energy of 1 eV.", "Some polarisation reaches 1 per μm at 2.72 eV, and at 2.84 eV all of them do, a spread of 0.12 eV. The first polarisation lies at 26° from b and the last at 56° from b, 81° apart.", "Up to 10 eV, the mean ε₂, smoothed, has peaks of 1.3 at 3.0 eV, 0.98 at 3.7 eV, 2.7 at 6.6 eV and 3.3 at 8.7 eV.", "The mean index rises by 0.1100 from 656 to 486 nm, for an Abbe number of 9.7, which doesn't count, since the crystal absorbs at or near those wavelengths.", "Sunlight (AM1.5G) offers 4.1 mA/cm² above the band gap of 2.69 eV, of which a film 500 nm thick on a mirror, with no reflection at its front, absorbs 3.6. With only the radiative loss of a perfect absorber with that gap, a film's efficiency would be 8.0%. That is as uncertain as the absorption near the edge.", "The shift exceeds the gap that it corrects, so the strength of the absorption near the edge is uncertain. Where that absorption is strong, the index is uncertain too, even at long wavelengths. In a magnet one shift for all transitions is crude, and those within an ion's own shell, which colour many such crystals, are missing."]}, "run_times": {"this_property": ["HSE06 single point with band energies (28 atoms, 36 k-points, bands at 9 k-points, spin-polarised): 2.8 min on 16 vCPUs (AMD EPYC).", "r²SCAN+U single point with independent-particle optics, 2 runs (28 atoms, 112 k-points, spin-polarised): 65 s (1 k-point for the optics, 45 empty bands) and 46 min (87 empty bands) on 16 vCPUs (AMD EPYC).", "Together these used 13 vCPU-hours."]}}